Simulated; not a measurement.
{"formula": "InOAt", "space_group": "Pmmn", "property": "refractive index and optical absorption", "method": {"name": "r²SCAN+rVV10 by independent particles, moved to HSE06's gap, without excitons, local fields, phonons or spin–orbit coupling", "program": "dft", "known_error": "In our test on PbTe, whose gap spin–orbit coupling nearly closes, this method falsely made it a solar cell of 28% efficiency."}, "notes": ["Local fields would lower the index and the absorption most for light polarised perpendicular to its layers. In our tests on four layered semiconductors, that index less the one within the layers was 0.2 to 0.6 too high, so a large birefringence may be half the real one, and a small one many times too small or of the wrong sign. If p, d or f levels of At form a band edge, spin–orbit coupling mixes them, which can brighten a weak or forbidden transition, though not one that parity forbids, and can shrink the spread between polarisations.", "The onsets share the error of HSE06's gap. We have no test against measurement on compounds of Po or At, and in our tests on 56 of Tl, Pb or Bi, HSE06 without spin–orbit coupling missed the measured gap by 0.5 eV on average, and was usually too wide.", "The remaining notes are on the crystal's structure and ground state.", "Nearly all the compounds of At from which the hull is built are copies of like elements' compounds, so a missing competing phase is likelier than usual.", "Spin–orbit coupling, left out unless a result names it, is strong in At. In our r²SCAN tests it raised four astatides' formation energies by 0.2 eV per At atom, lowered KAtF₄'s by as much, and narrowed the astatides' gaps by up to 0.9 eV.", "The ground state's two gaps alone don't show whether spin–orbit coupling has inverted the bands.", "The gap of an oxide of Zn, Cd, In or tetravalent Sn in r²SCAN+rVV10 is often half the real one.", "With spin–orbit coupling a gap in r²SCAN+rVV10 is usually too narrow, unless the bands are inverted, so it needn't be nearer the real one than the gap without."], "caution": "Some of these results are doubtful; see the notes after them.", "structure": {"origin_choice": 2, "cell": {"a": 3.88, "b": 4.052, "c": 9.605}, "sites": [["In", "2a", 0.25, 0.25, 0.1002], ["O", "2b", 0.25, 0.75, 0.0253], ["At", "2b", 0.25, 0.75, 0.6662]], "relaxed_in": "r²SCAN+rVV10", "starting_structure": "a guess, made by putting other elements into another crystal's structure, with its cell estimated from like compounds, by learned potentials and a fit to DFT's volumes"}, "values": {"refractive_index_at_long_wavelengths": 2.4, "electronic_permittivity": 5.75, "refractive_index_at_589_nm": 2.54, "refractive_index_at_589_nm_by_polarisation": {"along a": 2.75, "along b": 2.15, "along c": 2.67}, "birefringence_at_long_wavelengths": 0.472, "birefringence_at_589_nm": 0.593, "abbe_number": null, "onset_of_direct_absorption_at_1_per_μm_eV": 1.45, "onset_above_band_gap_eV": 0.45, "onset_of_direct_absorption_at_10_per_μm_eV": 3.25, "direct_absorption_at_589_nm_per_μm": 3.6, "efficiency_of_an_ideal_solar_cell_0.5_μm_thick_by_direct_absorption_percent": 19.6}, "ground_state": {"method": "r²SCAN+rVV10", "program": "dft", "energy_above_hull_meV_per_atom": 62, "magnetic_order": "none"}, "notes_on_the_results": {"notes": ["Spin–orbit coupling takes much of HSE06's gap, so this spectrum, which lacks it, may be far from the real one.", "Every transition is moved up by 0.45 eV, which makes the least direct gap 1.35 eV, as in HSE06. The band gap in HSE06 is 1.00 eV, and without phonons nothing is absorbed between the two.", "The transition across r²SCAN+rVV10's least direct gap, at Γ, is weak: its Kane energy 2|p|²/m is 0.98 eV, as a mean over polarisations (0.00 along a, 2.9 along b and 0.00 along c). The first transition at that point whose mean Kane energy is 1 eV or more lies 0.07 eV higher.", "Some polarisation reaches 1 per μm at 1.39 eV, and at 2.08 eV all of them do, a spread of 0.69 eV. By axis, it is first reached at 1.43 eV along a, 1.39 eV along b and 2.08 eV along c.", "Up to 8 eV, the mean ε₂, smoothed by 0.1 eV, has peaks of 5.2 at 4.3 eV and 5.9 at 6.9 eV.", "Light of 589 nm lies above the direct gap, so the index there is the real part of a complex one, which we haven't tested and which can change fast with the wavelength. The mean index rises by 0.0642 from 656 to 486 nm, for an Abbe number of 23.9, which doesn't count, since the crystal absorbs at or near those wavelengths.", "Sunlight (AM1.5G) offers 48.1 mA/cm² above the band gap of 1.00 eV, of which a film 500 nm thick on a mirror, with no reflection at its front, absorbs 30.4 by direct transitions. With only the radiative loss of a perfect absorber with that gap, a film's efficiency would be 19.6%. With so indirect a gap a real film also absorbs with a phonon's help, as silicon does, and could be far more efficient.", "Spin–orbit coupling, which is left out, narrows the least direct gap by 0.79 eV, and may move the onsets by as much. The absorption at 589 nm could then be much stronger. A solar cell's efficiency could be far from this one.", "Spin–orbit coupling may invert these bands, which would make this spectrum's edge false."]}, "run_times": {"this_property": ["HSE06 single point with band energies (6 atoms, 147 k-points, bands at 7 k-points): 17 s on 16 vCPUs (AMD EPYC).", "r²SCAN+rVV10 single point with independent-particle optics, 2 runs (6 atoms, 210 k-points): 10 s (1 k-point for the optics, 10 empty bands) and 3.0 min (29 empty bands, k·p interpolation between the k-points) on 4 vCPUs (AMD EPYC).", "Together these used 17 vCPU-minutes."]}}